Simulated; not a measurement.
{"formula": "KZn4(BO3)3", "space_group": "P2/c", "property": "formation and cohesive energy", "units": {"formation energy": "eV per atom", "cohesive energy": "eV per atom"}, "notes": ["The measured volume is a single paper's, mostly at room temperature, and other papers' can differ from it by 1 or 2%.", "These energies are for 0 K, without zero-point motion, and without spin–orbit coupling unless their method names it.", "The starting structure is a measured one from the Crystallography Open Database, with 34 atoms in the primitive cell.", "A method without structure_from relaxed the crystal itself. Its time sums all of its runs on this crystal, with any search of magnetic orders. A method with structure_from starts from that ground state, whose runs its time leaves out, and so does one with relaxed_again_from, which then relaxes the crystal by its own method. Runs on elements and free atoms, which many crystals share, are mostly left out too. Machines differ, so like runs' times can differ severalfold. K-points are counted before symmetry."], "calculated": {"the local density approximation": [{"method": "LDA", "program": "our DFT code", "notes": ["Its PAW files were made for PBE, and in tests two programs' LDA formation energies typically differed by 0.01 eV per atom, and by 0.02 in oxides."], "values": {"formation energy": -2.192}, "volume_above_measured_percent": -4.7, "vCPU_hours": 0.15, "longest_run": "Our DFT code, LDA single point (34 atoms, 24 k-points, spin-polarised): 17 s on 4 vCPUs (AMD EPYC)"}], "GGAs": [{"method": "BLYP", "program": "our DFT code", "values": {"formation energy": -2.07}, "volume_above_measured_percent": 8.2, "vCPU_hours": 0.19, "longest_run": "Our DFT code, BLYP single point (34 atoms, 24 k-points, spin-polarised): 19 s on 4 vCPUs (AMD EPYC)"}, {"method": "PBE", "program": "VASP 6.6.1", "values": {"formation energy": -1.944}, "volume_above_measured_percent": 4.9}, {"method": "PBE", "program": "our DFT code", "values": {"formation energy": -1.944}, "volume_above_measured_percent": 4.8, "vCPU_hours": 0.29, "longest_run": "Our DFT code, PBE single point with band energies (34 atoms, 24 k-points, bands at 26 k-points): 27 s on 16 vCPUs (Intel Xeon)"}, {"method": "PBEsol", "program": "our DFT code", "values": {"formation energy": -1.981}, "volume_above_measured_percent": 0.3, "vCPU_hours": 0.16, "longest_run": "Our DFT code, PBEsol single point (34 atoms, 24 k-points, spin-polarised): 18 s on 4 vCPUs (AMD EPYC)"}, {"method": "PBEsol", "program": "VASP 6.6.1", "values": {"formation energy": -1.983}, "volume_above_measured_percent": 0.3}, {"method": "revPBE", "program": "our DFT code", "values": {"formation energy": -1.843}, "volume_above_measured_percent": 8.4, "vCPU_hours": 0.22, "longest_run": "Our DFT code, revPBE single point (34 atoms, 24 k-points, spin-polarised): 19 s on 4 vCPUs (AMD EPYC)"}, {"method": "RPBE", "program": "our DFT code", "values": {"formation energy": -1.842}, "volume_above_measured_percent": 9.3, "vCPU_hours": 0.22, "longest_run": "Our DFT code, RPBE single point (34 atoms, 24 k-points, spin-polarised): 19 s on 4 vCPUs (AMD EPYC)"}], "GGAs with dispersion forces": [{"method": "BEEF-vdW", "program": "VASP 6.6.1", "values": {"formation energy": -1.966}, "volume_above_measured_percent": 4.8}, {"method": "optB86b-vdW", "program": "VASP 6.6.1", "values": {"formation energy": -2.053}, "volume_above_measured_percent": -0.5}, {"method": "optB88-vdW", "program": "VASP 6.6.1", "values": {"formation energy": -2.13}, "volume_above_measured_percent": 0.3}, {"method": "PBE+D3", "program": "our DFT code", "values": {"formation energy": -1.949}, "volume_above_measured_percent": 0.8, "vCPU_hours": 0.26, "longest_run": "Our DFT code, PBE+D3 single point with band energies (34 atoms, 24 k-points, bands at 21 k-points): 22 s on 16 vCPUs (Intel Xeon)"}, {"method": "rev-vdW-DF2", "program": "VASP 6.6.1", "values": {"formation energy": -2.05}, "volume_above_measured_percent": 0.3}, {"method": "revPBE+D3", "program": "our DFT code", "values": {"formation energy": -1.849}, "volume_above_measured_percent": 0.6, "vCPU_hours": 0.16, "longest_run": "Our DFT code, revPBE+D3 single point (34 atoms, 24 k-points, spin-polarised): 19 s on 4 vCPUs (AMD EPYC)"}, {"method": "rVV10", "program": "VASP 6.6.1", "values": {"formation energy": -2.065}, "volume_above_measured_percent": 1.6}, {"method": "vdW-DF-cx", "program": "VASP 6.6.1", "values": {"formation energy": -1.999}, "volume_above_measured_percent": -0.6}, {"method": "vdW-DF2", "program": "VASP 6.6.1", "values": {"formation energy": -2.175}, "volume_above_measured_percent": 6.5}, {"method": "vdW-DF3-opt2", "program": "VASP 6.6.1", "values": {"formation energy": -2.074}, "volume_above_measured_percent": -0.5}], "meta-GGAs": [{"method": "LAK", "program": "VASP 6.6.1", "values": {"formation energy": -2.183}, "volume_above_measured_percent": 1.8}, {"method": "MS2", "program": "VASP 6.6.1", "values": {"formation energy": -1.947}, "volume_above_measured_percent": -0.3}, {"method": "revTPSS", "program": "VASP 6.6.1", "notes": ["In our tests this functional took one or more elements, which it isn't run on, to energies that seem too low by over 0.1 eV per atom. A compound could do the same."], "values": {"formation energy": -1.891}, "volume_above_measured_percent": 3.0}, {"method": "r²SCAN", "program": "our DFT code", "values": {"formation energy": -2.13, "cohesive energy": 5.12}, "volume_above_measured_percent": -0.5, "vCPU_hours": 0.35, "longest_run": "Our DFT code, r²SCAN single point with band energies (34 atoms, 24 k-points, bands at 77 k-points): 46 s on 16 vCPUs (Intel Xeon)"}, {"method": "r²SCAN", "program": "VASP 6.6.1", "values": {"formation energy": -2.127, "cohesive energy": 5.09}, "volume_above_measured_percent": -0.2}, {"method": "r²SCAN", "program": "ABINIT 10.8.3", "notes": ["With this program's PAW files, the formation energies of some oxides, nitrides and fluorides lay 0.04 to 0.07 eV per atom from another program's in tests."], "values": {"formation energy": -2.12}, "volume_above_measured_percent": -0.2}, {"method": "r²SCAN+D3", "program": "our DFT code", "values": {"formation energy": -2.134}, "volume_above_measured_percent": -2.5, "vCPU_hours": 0.21, "longest_run": "Our DFT code, r²SCAN+D3 single point with band energies (34 atoms, 24 k-points, bands at 77 k-points): 13 s on 16 vCPUs (AMD EPYC)"}, {"method": "r²SCAN+D4", "program": "our DFT code", "values": {"formation energy": -2.148}, "volume_above_measured_percent": -2.1, "vCPU_hours": 0.22, "longest_run": "Our DFT code, r²SCAN+D4 single point with band energies (34 atoms, 24 k-points, bands at 77 k-points): 13 s on 16 vCPUs (AMD EPYC)"}, {"method": "r²SCAN+rVV10", "program": "our DFT code", "values": {"formation energy": -2.151, "cohesive energy": 5.22}, "volume_above_measured_percent": -3.0, "vCPU_hours": 0.25, "longest_run": "Our DFT code, r²SCAN+rVV10 single point with band energies (34 atoms, 24 k-points, bands at 77 k-points): 14 s on 16 vCPUs (AMD EPYC)"}, {"method": "SCAN", "program": "VASP 6.6.1", "values": {"formation energy": -2.133}, "volume_above_measured_percent": -1.3}], "hybrid functionals": [{"method": "B3LYP", "program": "our DFT code", "values": {"formation energy": -2.198}, "volume_above_measured_percent": 4.8, "vCPU_hours": 0.53, "longest_run": "Our DFT code, B3LYP relaxation (34 atoms, 8 k-points, 7 steps): 48 s on 16 vCPUs (AMD EPYC)"}, {"method": "HSE06", "program": "our DFT code", "values": {"formation energy": -2.06}, "volume_above_measured_percent": 2.2, "vCPU_hours": 0.55, "longest_run": "Our DFT code, HSE06 relaxation (34 atoms, 8 k-points, 6 steps): 35 s on 16 vCPUs (AMD EPYC)"}, {"method": "HSE06", "program": "VASP 6.6.1", "values": {"formation energy": -2.057}, "volume_above_measured_percent": 2.5}, {"method": "HSE06+D3", "program": "our DFT code", "values": {"formation energy": -2.058}, "volume_above_measured_percent": -2.0, "vCPU_hours": 0.87, "longest_run": "Our DFT code, HSE06+D3 relaxation (34 atoms, 8 k-points, 6 steps): 1.9 min on 16 vCPUs (Intel Xeon)"}, {"method": "HSEsol", "program": "our DFT code", "values": {"formation energy": -2.103}, "volume_above_measured_percent": -1.0, "vCPU_hours": 2.1, "longest_run": "Our DFT code, HSEsol relaxation (34 atoms, 8 k-points, 8 steps): 4.9 min on 16 vCPUs (AMD EPYC)"}, {"method": "PBE0", "program": "our DFT code", "values": {"formation energy": -2.066}, "volume_above_measured_percent": 2.1, "vCPU_hours": 0.55, "longest_run": "Our DFT code, PBE0 relaxation (34 atoms, 8 k-points, 6 steps): 43 s on 16 vCPUs (AMD EPYC)"}, {"method": "r²SCAN0", "program": "our DFT code", "values": {"formation energy": -2.199}, "volume_above_measured_percent": -1.2, "vCPU_hours": 0.82, "longest_run": "Our DFT code, r²SCAN0 relaxation (34 atoms, 8 k-points, 5 steps): 1.7 min on 16 vCPUs (Intel Xeon)"}, {"method": "r²SCANh", "program": "our DFT code", "values": {"formation energy": -2.159}, "volume_above_measured_percent": -0.8, "vCPU_hours": 0.5, "longest_run": "Our DFT code, r²SCANh relaxation (34 atoms, 8 k-points, 5 steps): 34 s on 16 vCPUs (AMD EPYC)"}]}, "without_a_value": [{"methods": ["AM05 in VASP"], "why": "It ran, and gave no value of this that we count. Its report says: Elemental O couldn't be calculated in AM05, so there is no formation energy."}, {"methods": ["r²SCAN-L in VASP"], "why": "Our set-up doesn't run it."}, {"methods": ["OFR2 in VASP"], "why": "Our set-up doesn't run it."}]}